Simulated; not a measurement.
{"material": "amorphous SiO₂/largely crystalline HfO₂ with an oxide layer of 50% Dy and 50% Pa", "family": "dipole layers between amorphous silica and largely crystalline hafnia", "design": {"dopant": "Dy", "codopant": "Pa", "share": 50}, "added_cations_1e14_per_cm2": {"Dy": 3.63, "Pa": 3.63}, "method": "Learned potentials made this structure. NEP89 quenched the two films, and PET-MAD relaxed them, and then, with every mass set to 25 u, melted the middle of the stack at 5000 K, held it at 3200 K for 4.5 ps, cooled it to 1400 K in 9 ps and then to 100 K, and relaxed it. r²SCAN in our DFT code at 500 eV (PAW, Γ point, dipole correction) then relaxed it for up to 12 steps, towards 0.12 eV/Å. Atoms tagged 0 stayed where the potentials put them, and those tagged 2 moved as one body. The undoped stacks' and crystalline oxides' values were calculated beforehand in our DFT code, with the same PAW files. A threshold shift is the vacuum step of a blank, which is the same stack with a layer of HfO₂, less this stack's. The learned potential is poor for open 4f shells, so it melted Y in place of Dy, and only the DFT relaxation tells the two apart. There Dy is trivalent, with its 4f electrons held in the core, so their levels are left out of the gap.", "check_against_measurements": "This method missed its check: for six elements, differences between mean shifts were 0.32 V off, where 0.25 was allowed and predicting no change gives 0.44. That supports a large change's direction, and not its size. The other quantities are unchecked. Measured with Dy alone, in other stacks: about −0.25 V from a 1 nm cap, of which an unknown share reached the interface (Van Elshocht et al., Journal of Vacuum Science and Technology B 27, 209, 2009). No measured shift was compared for Pa.", "limits": "There is no silicon channel, gate metal or fixed charge, and the layer was put at the interface by hand. The potentials have no explicit long-range electrostatics. PET-MAD's energies favour large dipoles more than r²SCAN's do, so it probably exaggerates differences between layers. The slab's free faces can set its gap. The melt's height is fixed by an assumed volume for each oxide, which the added thickness mostly repeats.", "note": "This is one small glass. Its step scatters from glass to glass by 0.6 to 1.2 V, depending on the layer, so only the mean of many is a prediction. A state's shares are as our DFT code divides it among the atoms, and another division would give other shares.", "caution": "Some of these results are doubtful; see the notes after them.", "zero_of_the_shifts": "The blank only adds HfO₂ to HfO₂, which should shift nothing, yet its vacuum step lies 0.26 ± 0.05 V from that of the stack with no layer, for an unknown cause. So the zero of these shifts is unsure by about that much, and those from the blank were mostly more negative than the measured ones. This layer's mean shift is negative from the blank and positive from the stack with no layer, so the calculation doesn't show which way it moves a threshold.", "threshold_shift_of_all_cells_V": {"mean": -0.192, "standard_error": 0.068, "cells": 128, "mean_from_the_stack_with_no_layer": 0.073}, "r2SCAN": {"vacuum_step_hafnia_less_silica_eV": -0.753, "slab_gap_eV": 2.321, "highest_filled_state_shares": {"O": 0.95, "Si": 0.0, "Hf": 0.04, "Pa": 0.0, "Dy": 0.01}, "lowest_empty_state_shares": {"O": 0.1, "Si": 0.0, "Hf": 0.0, "Pa": 0.89, "Dy": 0.0}, "threshold_shift_V": -0.536, "largest_force_left_eV_per_angstrom": 0.095, "dopants": {"Dy": {"effective_coordination_number": 5.16, "oxygen_bond_angstrom": 2.231, "share_of_its_oxygens_on_Si": 0.22, "share_of_its_oxygens_on_Hf": 0.67}, "Pa": {"effective_coordination_number": 5.67, "oxygen_bond_angstrom": 2.198, "share_of_its_oxygens_on_Si": 0.19, "share_of_its_oxygens_on_Hf": 0.76}}, "Si_O_Si_bridges": 44, "oxygens_on_one_Si": 8, "O_O_bonds": 0}, "structure_from_the_learned_potentials": {"cell_angstrom": [10.5, 10.5, 29.0], "elements": "O O O Si O Si Si Si Si O O O Si O O Si O O Si O Si O O Si O Si O Si O Si O O O O O Si O O Si O Si O O O O O O Si O O O O O O O Si O Si Si Si Si O Si O O O O O Si O O O O Hf O Hf Hf O O O O O O O O O Hf Hf O O O Hf O Hf O O O O Hf O Hf O O O Hf O Hf Hf O O O O Hf Hf Hf O Hf Hf O Hf O O O Hf Hf Hf O O O Hf O Hf O O O O O O O O Hf O O O Pa O O O Dy O O O O O O O O O Pa Dy Pa O O Dy O Pa O Dy", "tags": "101001111001011111000011000010001111110101010010000100011110101101010100221221221222211121211122222122112111212212211112111122121221112121111222111111111111111111111111", "positions_angstrom": [[0.698, 4.066, 10.075], [8.64, 5.703, 7.345], [2.527, 9.939, 8.927], [5.654, 4.928, 6.535], [6.681, 10.021, 8.644], [5.996, 0.959, 8.995], [0.54, 3.82, 11.657], [3.128, 6.546, 11.177], [1.669, 4.853, 9.069], [6.353, 4.644, 7.982], [8.553, 8.902, 7.227], [0.456, 4.664, 15.383], [1.719, 0.686, 8.326], [1.074, 7.67, 15.27], [7.714, 6.238, 11.682], [10.351, 9.102, 10.583], [4.658, 0.72, 9.93], [0.676, 10.202, 11.441], [2.967, 1.622, 5.757], [2.766, 3.223, 5.446], [8.082, 9.222, 8.724], [2.188, 3.916, 7.815], [7.69, 7.914, 9.637], [1.156, 1.202, 11.133], [8.873, 7.211, 5.198], [7.969, 4.474, 8.192], [9.904, 9.843, 5.186], [2.728, 4.519, 6.399], [9.697, 4.677, 12.111], [0.227, 0.651, 5.727], [0.451, 7.987, 6.567], [4.494, 1.259, 5.263], [7.142, 3.785, 11.846], [9.317, 9.884, 9.566], [8.431, 4.544, 9.721], [2.45, 8.368, 9.171], [1.124, 1.512, 9.549], [6.706, 8.45, 12.167], [8.563, 2.838, 5.804], [2.673, 1.593, 11.557], [8.208, 5.837, 5.774], [6.934, 1.767, 10.106], [2.876, 1.287, 7.351], [5.151, 2.198, 12.04], [8.455, 3.114, 7.418], [5.592, 3.574, 5.67], [1.84, 6.948, 12.028], [9.53, 8.482, 6.013], [0.432, 0.506, 7.342], [6.58, 5.996, 5.727], [1.726, 0.815, 5.065], [2.874, 5.409, 9.998], [4.114, 5.325, 6.661], [0.811, 6.047, 8.354], [7.326, 1.817, 5.388], [7.839, 7.795, 11.258], [4.155, 10.264, 12.499], [4.168, 0.993, 11.465], [3.608, 9.919, 14.024], [1.43, 6.865, 7.102], [6.805, 2.198, 11.711], [1.761, 5.754, 5.95], [8.254, 4.794, 11.302], [0.186, 2.254, 11.883], [8.563, 4.352, 5.118], [4.406, 0.354, 15.097], [5.712, 1.647, 7.502], [3.522, 7.872, 10.272], [5.797, 2.002, 5.931], [9.407, 8.224, 11.588], [2.737, 7.598, 7.732], [9.898, 2.016, 5.423], [8.172, 3.021, 22.122], [9.646, 10.02, 23.506], [2.619, 9.049, 17.224], [9.648, 3.02, 23.507], [1.809, 8.27, 22.403], [6.81, 8.137, 20.294], [0.442, 4.768, 23.874], [2.922, 6.52, 22.119], [9.311, 9.451, 16.015], [5.643, 6.522, 21.925], [8.501, 1.272, 23.935], [3.25, 4.77, 23.933], [8.17, 6.524, 22.123], [4.76, 0.586, 18.345], [5.888, 3.332, 19.71], [7.815, 6.408, 19.544], [0.441, 8.271, 23.877], [1.75, 4.302, 12.583], [5.642, 10.021, 21.926], [6.083, 9.997, 19.625], [5.784, 5.67, 19.365], [4.799, 7.245, 18.827], [0.395, 3.02, 21.919], [5.69, 1.27, 23.882], [2.924, 3.021, 22.118], [8.501, 8.273, 23.935], [4.396, 3.019, 23.509], [2.508, 4.298, 17.24], [7.059, 1.272, 22.41], [3.248, 1.271, 23.932], [8.0, 9.966, 18.658], [8.053, 4.027, 15.723], [7.061, 4.772, 22.409], [4.001, 3.333, 19.467], [6.346, 4.954, 16.302], [9.742, 9.882, 19.79], [0.393, 10.019, 21.92], [7.561, 4.448, 20.339], [0.393, 6.521, 21.92], [8.502, 4.773, 23.934], [0.731, 6.622, 19.68], [7.057, 8.272, 22.412], [1.811, 4.769, 22.403], [2.043, 1.257, 20.06], [1.3, 2.904, 16.005], [2.551, 9.968, 19.1], [9.442, 7.795, 19.82], [4.393, 10.02, 23.51], [0.518, 10.115, 18.286], [6.582, 1.44, 20.217], [1.442, 4.633, 20.209], [5.766, 7.562, 13.733], [1.81, 1.271, 22.403], [9.646, 6.521, 23.506], [2.902, 5.68, 14.593], [5.69, 4.77, 23.879], [2.839, 6.679, 18.845], [4.394, 6.519, 23.509], [5.645, 3.02, 21.925], [7.384, 9.46, 16.67], [4.698, 6.329, 16.916], [5.946, 8.667, 17.879], [3.248, 8.27, 23.931], [0.196, 3.2, 17.97], [0.441, 1.272, 23.874], [9.394, 1.209, 20.272], [1.509, 8.538, 20.2], [6.084, 3.344, 17.678], [2.163, 3.076, 18.99], [2.921, 10.021, 22.119], [8.17, 10.022, 22.122], [5.689, 8.27, 23.884], [0.857, 9.714, 16.08], [0.566, 6.631, 17.646], [2.501, 1.681, 17.274], [7.632, 1.487, 12.865], [0.841, 6.169, 13.678], [4.046, 8.374, 14.211], [6.834, 8.309, 15.139], [4.321, 5.975, 12.16], [7.671, 6.096, 17.51], [4.201, 8.998, 19.791], [2.848, 2.852, 14.671], [5.337, 3.338, 15.193], [9.578, 5.362, 19.308], [10.421, 1.57, 15.436], [4.766, 1.742, 16.614], [8.314, 2.0, 14.883], [2.511, 6.418, 16.701], [5.811, 5.672, 14.423], [0.897, 8.224, 9.717], [9.606, 5.016, 17.073], [2.043, 10.178, 14.311], [3.964, 4.225, 13.589], [6.925, 0.847, 16.164], [9.597, 3.254, 20.125]]}, "structure_after_r2SCAN": {"cell_angstrom": [10.5, 10.5, 29.0], "elements": "O O O Si O Si Si Si Si O O O Si O O Si O O Si O Si O O Si O Si O Si O Si O O O O O Si O O Si O Si O O O O O O Si O O O O O O O Si O Si Si Si Si O Si O O O O O Si O O O O Hf O Hf Hf O O O O O O O O O Hf Hf O O O Hf O Hf O O O O Hf O Hf O O O Hf O Hf Hf O O O O Hf Hf Hf O Hf Hf O Hf O O O Hf Hf Hf O O O Hf O Hf O O O O O O O O Hf O O O Pa O O O Dy O O O O O O O O O Pa Dy Pa O O Dy O Pa O Dy", "tags": "101001111001011111000011000010001111110101010010000100011110101101010100221221221222211121211122222122112111212212211112111122121221112121111222111111111111111111111111", "positions_angstrom": [[0.649, 4.025, 9.987], [8.64, 5.703, 7.345], [2.539, 9.949, 8.924], [5.654, 4.928, 6.535], [6.681, 10.021, 8.644], [5.993, 0.955, 8.964], [0.524, 3.763, 11.563], [3.164, 6.528, 11.078], [1.655, 4.842, 9.045], [6.353, 4.644, 7.982], [8.553, 8.902, 7.227], [0.324, 4.475, 15.022], [1.719, 0.686, 8.326], [0.993, 7.576, 15.002], [7.686, 6.207, 11.689], [10.344, 9.073, 10.564], [4.638, 0.729, 9.849], [0.658, 10.158, 11.449], [2.967, 1.622, 5.757], [2.766, 3.223, 5.446], [8.082, 9.222, 8.724], [2.188, 3.916, 7.815], [7.727, 7.865, 9.575], [1.153, 1.149, 11.138], [8.873, 7.211, 5.198], [7.969, 4.474, 8.192], [9.904, 9.843, 5.186], [2.728, 4.519, 6.399], [9.702, 4.643, 12.049], [0.227, 0.651, 5.727], [0.451, 7.987, 6.567], [4.494, 1.259, 5.263], [7.137, 3.731, 11.843], [9.298, 9.883, 9.586], [8.409, 4.535, 9.721], [2.453, 8.379, 9.15], [1.11, 1.48, 9.559], [6.683, 8.44, 12.029], [8.563, 2.838, 5.804], [2.673, 1.545, 11.543], [8.208, 5.837, 5.774], [6.928, 1.778, 10.051], [2.876, 1.287, 7.351], [5.143, 2.127, 11.986], [8.455, 3.114, 7.418], [5.592, 3.574, 5.67], [1.861, 6.93, 11.895], [9.53, 8.482, 6.013], [0.432, 0.506, 7.342], [6.58, 5.996, 5.727], [1.726, 0.815, 5.065], [2.892, 5.365, 9.938], [4.114, 5.325, 6.661], [0.811, 6.047, 8.354], [7.326, 1.817, 5.388], [7.844, 7.756, 11.195], [4.154, 10.127, 12.3], [4.158, 0.933, 11.383], [3.57, 9.747, 13.8], [1.43, 6.865, 7.102], [6.797, 2.148, 11.656], [1.761, 5.754, 5.95], [8.232, 4.759, 11.3], [0.17, 2.212, 11.854], [8.563, 4.352, 5.118], [4.371, 0.177, 14.864], [5.712, 1.647, 7.502], [3.555, 7.863, 10.203], [5.797, 2.002, 5.931], [9.417, 8.149, 11.547], [2.737, 7.598, 7.732], [9.898, 2.016, 5.423], [8.048, 2.895, 21.74], [9.522, 9.894, 23.125], [2.478, 8.877, 16.884], [9.523, 2.894, 23.125], [1.684, 8.144, 22.022], [6.624, 7.954, 19.894], [0.318, 4.642, 23.493], [2.797, 6.394, 21.737], [9.18, 9.286, 15.707], [5.518, 6.396, 21.544], [8.376, 1.146, 23.554], [3.125, 4.644, 23.552], [8.046, 6.398, 21.741], [4.551, 0.427, 18.049], [5.792, 3.227, 19.38], [7.773, 6.27, 19.232], [0.317, 8.145, 23.496], [1.79, 4.246, 12.398], [5.517, 9.895, 21.544], [5.957, 9.886, 19.276], [5.702, 5.436, 19.033], [4.766, 7.108, 18.634], [0.271, 2.894, 21.537], [5.566, 1.144, 23.5], [2.8, 2.895, 21.737], [8.377, 8.147, 23.554], [4.271, 2.893, 23.127], [2.365, 4.213, 16.934], [6.935, 1.146, 22.029], [3.124, 1.145, 23.55], [7.887, 9.76, 18.337], [7.971, 3.874, 15.523], [6.936, 4.645, 22.027], [3.912, 3.16, 19.067], [6.27, 4.817, 16.102], [9.689, 9.753, 19.431], [0.268, 9.893, 21.538], [7.515, 4.297, 19.969], [0.269, 6.395, 21.538], [8.378, 4.647, 23.553], [0.663, 6.52, 19.342], [6.933, 8.146, 22.03], [1.687, 4.643, 22.022], [1.906, 1.145, 19.723], [1.212, 2.797, 15.72], [2.502, 9.892, 18.715], [9.336, 7.674, 19.485], [4.268, 9.894, 23.128], [0.434, 10.045, 17.905], [6.474, 1.309, 19.842], [1.366, 4.526, 19.856], [5.681, 7.357, 13.442], [1.685, 1.145, 22.021], [9.522, 6.395, 23.125], [2.84, 5.539, 14.402], [5.566, 4.644, 23.498], [2.791, 6.568, 18.571], [4.269, 6.393, 23.128], [5.521, 2.894, 21.543], [7.257, 9.257, 16.369], [4.63, 6.201, 16.688], [5.761, 8.55, 17.54], [3.124, 8.144, 23.55], [0.075, 3.084, 17.615], [0.317, 1.145, 23.493], [9.258, 1.059, 19.896], [1.388, 8.452, 19.815], [5.995, 3.157, 17.358], [2.058, 2.975, 18.677], [2.796, 9.895, 21.738], [8.046, 9.896, 21.741], [5.565, 8.144, 23.503], [0.71, 9.613, 15.74], [0.527, 6.52, 17.323], [2.397, 1.547, 16.976], [7.623, 1.373, 12.754], [0.785, 6.081, 13.46], [3.999, 8.204, 13.986], [6.768, 8.0, 14.892], [4.384, 5.987, 12.02], [7.603, 6.007, 17.204], [4.077, 8.871, 19.491], [2.844, 2.717, 14.483], [5.295, 3.171, 14.926], [9.523, 5.252, 18.966], [10.398, 1.355, 15.186], [4.627, 1.612, 16.329], [8.258, 1.822, 14.782], [2.491, 6.388, 16.443], [5.686, 5.471, 14.213], [0.895, 8.237, 9.672], [9.552, 4.933, 16.754], [2.008, 10.045, 14.036], [3.964, 4.106, 13.433], [6.788, 0.662, 15.936], [9.488, 3.102, 19.752]]}, "notes_on_the_results": {"known_limit": "Where our DFT code holds a lanthanide's 4f shell in the core, it uses pslibrary's PAW files with an added f projector. That projector was set by agreement with VASP, so a repeat in VASP isn't wholly independent. "}, "run_times": ["melt and quench of 2 cells with the learned potential PET-MAD, 64 runs (168 atoms): 2,068 to 5,717 s each on 4 vCPUs (AMD EPYC, Intel Xeon).", "r²SCAN relaxation in our DFT code, 128 runs (168 atoms): 324 to 1,745 s each on 16 vCPUs (AMD EPYC, Intel Xeon).", "HSE06 single point in our DFT code, 4 runs (168 atoms): 558 to 1,203 s each on 16 vCPUs (AMD EPYC, Intel Xeon)."]}